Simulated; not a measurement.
{"formula": "GaNbF6", "space_group": "R-3", "property": "band gap", "method": {"name": "HSE06, without phonons or spin–orbit coupling, but for the values that name the coupling", "program": "dft", "known_error": "We have no test on such crystals, and in our tests on other compounds of early transition metals HSE06 was usually wider than the measured gap, mostly an edge of absorption, by 0.4 to 1.0 eV."}, "notes": ["Coordinates of k are in the reciprocal axes of the conventional cell."], "structure": {"cell": {"a": 5.301, "c": 17.338}, "sites": [["Ga", "3a", 0, 0, 0], ["Nb", "3b", 0, 0, 0.5], ["F", "18f", -0.0034, 0.2902, 0.5643]], "relaxed_in": "r²SCAN", "starting_structure": "a calculated one, made by putting other elements into a structure from the Materials Project or the Crystallography Open Database and relaxing it with the learned potential PET-OMat"}, "values": {"band_gap_eV": 4.26, "gap_type": "direct", "valence_top_at": "zone-boundary point k = (0.5, 0, 0.5)", "conduction_bottom_at": "zone-boundary point k = (0.5, 0, 0.5)", "least_direct_gap_eV": 4.26, "band_gap_with_spin_orbit_eV": 4.24}, "ground_state": {"method": "r²SCAN", "program": "dft", "energy_above_hull_meV_per_atom": 74, "band_gap_eV": 3.49, "magnetic_order": "none"}, "notes_on_the_results": {"notes": ["The gap with spin–orbit coupling is HSE06's, less the 0.02 eV that the coupling takes from the gap in r²SCAN on this structure."]}, "run_times": {"this_property": ["HSE06 single point with band energies (8 atoms, 50 k-points, bands at 4 k-points): 10 s on 16 vCPUs (AMD EPYC).", "r²SCAN+SOC single point with band energies (8 atoms, 81 k-points, with a search for the band edges over many further k-points): 9 s on 16 vCPUs (AMD EPYC).", "Together these used 5.1 vCPU-minutes.", "Of these, the runs added for a study of the band edges with spin–orbit coupling (methods run: r²SCAN+SOC) used 2.4 vCPU-minutes.", "A calculation may also rest on runs that weren't added for it."]}}